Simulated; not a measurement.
{"formula": "Y2IrAs", "space_group": "Amm2", "property": "electric field gradients and quadrupole couplings", "method": {"name": "r²SCAN", "program": "dft", "known_error": "These runs use's own PAW data, which differ from the ground state's."}, "notes": ["The gradients are for atoms at rest. Vzz is the tensor's principal value of largest size. A coupling is the size of eQVzz/h, for the isotope's tabulated quadrupole moment Q (Stone, IAEA, INDC(NDS)-0833, 2021). A site's number counts its element's sites in the structure's order.", "Spin–orbit coupling is left out, which can move the gradients at and beside Ir. In our tests it moved some heavy elements' by next to nothing, and Bi's in Bi₂Se₃ by over half."], "caution": "Some of these results are doubtful; see the notes after them.", "structure": {"cell": {"a": 4.247, "b": 3.869, "c": 10.686}, "sites": [["Y", "2a", 0, 0, 0], ["Y", "2b", 0.5, 0, 0.2789], ["Ir", "2a", 0, 0, 0.7316], ["As", "2b", 0.5, 0, 0.5598]], "relaxed_in": "r²SCAN", "starting_structure": "a calculated one from the Alexandria database"}, "values": {"sites": {"Y1": {"Vzz_1e21_V_per_m2": -4.95, "asymmetry": 0.0}, "Y2": {"Vzz_1e21_V_per_m2": 4.74, "asymmetry": 0.25}, "Ir": {"Vzz_1e21_V_per_m2": 24.3, "asymmetry": 0.21, "Vzz_axis": "along b", "isotope": "191Ir", "quadrupole_coupling_size_MHz": 480, "highest_NQR_line_MHz": 242}, "As": {"Vzz_1e21_V_per_m2": -8.82, "asymmetry": 0.29, "isotope": "75As", "quadrupole_coupling_size_MHz": 66.3, "highest_NQR_line_MHz": 33.6}}}, "ground_state": {"method": "r²SCAN", "program": "dft", "energy_above_hull_meV_per_atom": 115, "magnetic_order": "none"}, "notes_on_the_results": {"notes": ["By Löwdin's projections in the DFT code, Ir's d orbitals hold 8.19 electrons, and dxy + dx²−y² − (dxz + dyz)/2 − dz² is −0.07, with z along the axis of Vzz. These counts move charge from anions to cations, so they compare only between sites with like neighbours, and to about 0.03 electron. A positive imbalance makes Vzz more positive, but uneven p orbitals, which aren't counted, often outweigh it.", "The gradient at Ir is less sure than the known error says.", "At Y1, Y2 and As, a coarser mesh of k-points may change the gradient by up to a quarter, or by 0.04 × 10²¹ V/m² where it is small.", "The remaining notes are on the crystal's structure and ground state.", "Spin–orbit coupling takes the ground state's density of states at the Fermi level from 0.26 to 0.32 per eV per atom."]}, "run_times": {"this_property": ["r²SCAN single point with electric field gradients (4 atoms, 11,172 k-points): 3.0 min on 4 vCPUs (Intel Xeon).", "r²SCAN single point with electric field gradients on a coarser k-mesh as a check (4 atoms, 4,680 k-points): 1.8 min on 4 vCPUs (Intel Xeon).", "r²SCAN single point (4 atoms, 2,352 k-points): 71 s on 4 vCPUs (Intel Xeon).", "Together these used 24 vCPU-minutes."]}}